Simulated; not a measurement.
{"step": "NiCp2* → Ni(Cp)* + (Cp)*", "covered_by": "CH3*, 8 in the cell, or 5.2 a nm²", "abbreviations": {"Cp": "cyclopentadienyl, C5H5"}, "face": "NiSi(111)", "about": "Part of a network of reactions for the thermal atomic layer deposition of NiSi on itself. The slab was cut from the crystal at rev-vdW-DF2's lattice (a = 5.156, b = 3.364, c = 5.600 Å), and is 8.2 Å thick, with its lowest 57% of atoms held and Ni and Si outermost. In rev-vdW-DF2 it had the lowest surface energy, by only 1 to 3%, of 39 endings of 9 low-index faces that aren't polar, each in its smallest cell, at chemical potentials midway between those of the film's equilibria with its two neighbouring solids. In rev-vdW-DF2's tests of this slab with Cl, CO and an adatom, a finer k-mesh than the energies' moved an energy of adsorption by up to 0.01 eV (0.8%), a wider cell (where the site was the same) by 0.009 eV (0.7%), and more held layers by 0.03 eV (2.3%), where the percentages are of those energies' mean size.", "method": "Plane-wave PAW DFT in our DFT code. rev-vdW-DF2 made the structures and vibrations, from starts that learned potentials proposed, and r²SCAN+rVV10, optB88-vdW and RPBE are single points on those structures. optB88-vdW is close kin to rev-vdW-DF2, so their agreement shows little. RPBE has no dispersion, so it binds large fragments too weakly, to the slab and to each other. A star marks what is adsorbed. Energies are electronic, with no zero-point energy unless they say so. PET-MAD ran with D3 dispersion. The slab is Ni56Si64, with its lowest 68 atoms held, in a cell of 1.54 nm² by 27.5 Å, with a dipole correction. Its k-mesh is 2×2 shifted for structures and 3×3 shifted for energies, which are extrapolated from a Gaussian smearing of 0.2 eV. Each energy had a search for lower electronic states. rev-vdW-DF2's also tested for a magnet, and the other methods have spin only where it found one. In a bond or a structure the slab's atoms are marked (s) and the layer's (l), and z is from the slab's highest atom under the layer alone. Atoms count as bonded within 1.22 times the sum of their covalent radii plus 0.1 Å, and hollows of different stacking aren't told apart. Wavenumbers are with the slab held still, so by the reduced mass the stretch of a bond to one of its atoms is too low, by up to about half where that atom is much the lighter. The layer is held still too, so the stretch of a heavy atom's bond to one of its light atoms can be several times too low. The layer's copies are spectators, and whatever the equation names is added to them. Every structure has that same count, which stay whole on the slab but are arranged anew, and its energy is taken against the layer alone, as its own search arranged it, which needn't be the lowest way. What is added can squeeze the spectators into the rest of a small cell, which can cost more than on a wide face at this coverage. Only a metal atom that is added, bare or in a complex, may bond to spectators, and not if one of its ligands is their like. Any other bond to one counts as another species, and so as another step. Whether such a layer would form, or last at a process's temperature, isn't tested here. Each reactant and product is at its lowest found, in a cell of its own with the whole layer. But NiCp2* was sought by landing the free molecule, so a lower form may lie behind a barrier. A path may pass through such a form, and the values still count from the given one.", "the_layer_alone_in_rev-vdW-DF2": {"copies_by_their_bonds": {"C to 1 Si": 8}}, "search": "The learned potential PET-MAD began 32 scans, tried tops in 32 further arrangements of the spectators, and refined the lowest. DFT tried 4 of its lowest paths, and a lower one may exist. Moves between sites, of the spectators too, are taken to be faster than the step.", "known_errors": ["Against 15 barriers of small molecules on Ru, Rh, Ir and NiAl, derived from measurements (three are those of functionals that match molecular beams, one of them RPBE), the mean absolute error was 0.41 eV (46% of the mean size) in rev-vdW-DF2, 0.50 (55%) in r²SCAN+rVV10, 0.35 (39%) in optB88-vdW and 0.16 (18%) in RPBE. On average rev-vdW-DF2 put the 7 from the gas 0.56 eV (77%) too low, the 5 splittings on the surface 0.29 eV (31%) too low and the 3 recombinations 0.28 eV (22%) too high. In rev-vdW-DF2, 29 differences between them of over 0.2 eV (0.87 on average) were 58% off, and 86% had the right sign. So rev-vdW-DF2 missed our pass mark (0.2 eV and 25%, with differences under 50% off and 85% right in sign). RPBE met it. Trends between faces are barely tested. No measured case had a halogen, a precursor or a large ligand, or was on Mo or a silicide.", "In all 26 whole reactions that were checked against tabulated enthalpies (of metal halides, carbonyls and RuO₄), all four methods put the way from the gaseous precursor to the film too far uphill, by a mean 1.6 to 1.9 eV a molecule (47% to 57% of the mean size). Their spread doesn't show this error, and how it's shared among the steps is unknown.", "That check is of clean faces. Among spectators only two values were checked, water's binding among O on Ru and CO's barrier to burning among O on Rh (with 0.44 of a layer, against the measured 0.5), and the mean absolute error was 0.18 eV (20% of the mean size) in rev-vdW-DF2, 0.33 (37%) in r²SCAN+rVV10, 0.18 (21%) in optB88-vdW and 0.27 (30%) in RPBE. These are too few for a pass.", "A lower arrangement may exist. A fragment that is no step's reactant has seldom had such a start.", "Of 161 random states and tops on covered faces, a search twice as long from another seed found one lower by over 0.1 eV for 29 (18%), by 1.12 eV at most, and only a higher one for 25. It found one for 1 of the 2 that had none.", "In 14 random cases with no spin in the narrower cells, VASP's r²SCAN+rVV10 gave the saddles' heights over their two ends within 0.008 eV of this program's on average (1.0% of their mean size), and 0.04 eV at worst."], "outcome": "The top is a saddle that was converged on DFT's forces, with a negative curvature along its mode. DFT relaxations from its two sides gave the structures before and after it. Those could stop at 0.05 eV/Å, so either may be a shelf and no true minimum. It's the highest point of a path of several stages, not all of which DFT followed. The saddle's mode hardly changes the reacting Ni–C distance, so it's mainly another motion, such as a turn, a slide or an approach to the slab.", "top_above_the_reactants_eV": {"covered": {"r²SCAN+rVV10": 1.77, "optB88-vdW": 1.78, "RPBE": 2.6}, "clean": {"rev-vdW-DF2": 1.35, "r²SCAN+rVV10": 1.48, "optB88-vdW": 1.35, "RPBE": 1.57}}, "top_above_the_free_molecule_eV": {"covered": {"r²SCAN+rVV10": 1.4, "optB88-vdW": 1.22, "RPBE": 3.88, "signs": "agree"}, "clean": {"rev-vdW-DF2": -0.56, "r²SCAN+rVV10": -0.29, "optB88-vdW": -0.56, "RPBE": 0.9}}, "rise_of_the_top_from_the_clean_face_eV": {"r²SCAN+rVV10": 1.68, "optB88-vdW": 1.78, "RPBE": 2.97, "signs": "agree"}, "rates": {"about": "By transition-state theory, at kT/h over the highest in free energy of the top and the two sides, with no tunnelling, diffusion or count of equivalent paths. Where two fragments meet, a constant is per site, and is to be multiplied by both coverages. The adsorbate's atoms vibrate harmonically on a rigid slab, with imaginary modes and those under 50 cm⁻¹ raised to that, which understates the entropy of what is loosely bound. They leave out the layer's own vibrations and the entropy of its arrangements. The products apart have no energy here, so no rise to them is counted.", "°C": [200, 300, 400], "forward": {"rev-vdW-DF2_zero_point_change_to_the_top_eV": -0.1, "rev-vdW-DF2_prefactor_over_the_top_at_300_°C_per_s": "3.9e+12", "log10_rate_constant_per_s": {"rev-vdW-DF2": [-5.4, -2.2, 0.0], "r²SCAN+rVV10": [-5.3, -2.1, 0.2], "optB88-vdW": [-5.4, -2.2, 0.1], "RPBE": [-14.1, -9.4, -6.1], "range": [8.8, 7.3, 6.3], "range_without_RPBE": [0.1, 0.1, 0.2]}}, "from_the_gas": {"about": "Of an ideal gas that is trapped at every collision, and then either leaves or takes this step, on 15 sites a nm². It assumes a free way to where the path begins, which may be a ready hole in the layer, so the real chance may be orders of magnitude lower.", "collisions_per_site_and_s_at_10_Pa": [5900.0, 5300.0, 4900.0], "log10_chance_per_collision_if_the_way_in_is_free": {"rev-vdW-DF2": [-19.7, -17.3, -15.6], "r²SCAN+rVV10": [-21.2, -18.6, -16.7], "optB88-vdW": [-19.3, -17.0, -15.3], "RPBE": [-47.6, -40.4, -35.2], "range": [28.3, 23.4, 19.9], "range_without_RPBE": [1.9, 1.6, 1.4]}}}, "in_rev-vdW-DF2": {"apart": {"NiCp2*": "C to 1 Si (×2)"}, "along_the_path": {"before": {"eV_against_the_top_on_the_structures_mesh": -1.04, "parting_Ni1–C18_Å": 2.1, "bonded": "C to 1 Si (×2)"}, "top": {"eV_against_the_top_on_the_structures_mesh": 0.0, "parting_Ni1–C18_Å": 2.21, "bonded": "C to 1 Si (×2); C to 1 Ni"}, "after": {"eV_against_the_top_on_the_structures_mesh": -0.85, "parting_Ni1–C18_Å": 2.88, "bonded": "Ni to 1 Ni and 2 Si; C to 1 Si (×2); C to 1 Ni"}}, "at_the_top": {"bonds_to_the_slab_Å": {"C16–Si(s)": [1.99], "C18–Si(s)": [1.91], "C20–Ni(s)": [2.21]}, "own_bonds_Å": {"Ni1–C2": 2.09, "Ni1–C4": 2.22, "C2–C4": 1.42, "Ni1–C6": 2.23, "C4–C6": 1.42, "Ni1–C8": 2.17, "C6–C8": 1.43, "Ni1–C10": 2.06, "C2–C10": 1.45, "C8–C10": 1.42, "C12–C14": 1.36, "C14–C16": 1.47, "Ni1–C18": 2.21, "C16–C18": 1.54, "Ni1–H19": 1.58, "C18–H19": 1.19, "C12–C20": 1.46, "C18–C20": 1.51}, "bader_charge_e": -1.17, "bader_charges_e": {"Ni1": 0.44, "C2": -0.12, "C4": -0.09, "C6": -0.1, "C8": -0.1, "C10": -0.12, "C12": -0.05, "C14": -0.05, "C16": -0.51, "C18": -0.67, "C20": -0.15}, "work_function_eV": {"the_layer_alone": 4.12, "with_it": 3.92}, "moment_of_the_cell_μB": 0.34, "wavenumbers_cm-1": "84i 65 84 95 111 116 126 156 198 204 221 261 289 335 372 495 550 559 594 624 697 747 756 765 788 792 802 808 821 854 868 903 910 961 980 999 1009 1028 1034 1041 1055 1095 1110 1193 1232 1243 1316 1321 1334 1401 1415 1525 1672 1991 2988 3054 3120 3120 3137 3139 3148 3155 3190", "to_the_nearest_spectators_Å": ["H19–H(l) 1.91", "H3–H(l) 1.95", "H21–H(l) 2.02"]}}, "notes": ["On the clean face, the saddle's mode hardly changes the reacting Ni–C distance, so it's mainly another motion, such as a turn, a slide or an approach to the slab.", "In RPBE the reactant lies above the free molecule at this structure, so barriers and rates from that state mean little there."], "run_times": ["a search for a fragment's layers with the learned potential PET-MAD (200 atoms): 7,613 s on 16 vCPUs (AMD EPYC).", "anneals by molecular dynamics, and relaxations with a learned potential, and not DFT (152 atoms): 76 s on one shared H100.", "relaxations with a learned potential, and not DFT (152 atoms): 1 s on one shared H100.", "rev-vdW-DF2 relaxation of a slab in our DFT code, 4 runs (152 atoms): 184 to 346 s each on 16 vCPUs (AMD EPYC, Intel Xeon).", "rev-vdW-DF2 single point on a slab in our DFT code, with a search for lower electronic states, 4 runs (152 to 173 atoms): 126 to 4,229 s each on 16 vCPUs (AMD EPYC, Intel Xeon).", "a search for a fragment's poses with the learned potential PET-MAD (141 atoms): 1,757 s on 16 vCPUs (AMD EPYC).", "a search for a step's saddles with the learned potential PET-MAD, 2 runs (141 to 173 atoms): 3,829 to 4,642 s each on 16 vCPUs (AMD EPYC, Intel Xeon).", "a search for a fragment's poses among spectators with the learned potential PET-MAD (173 atoms): 702 s on 16 vCPUs (AMD EPYC).", "rev-vdW-DF2 search for a saddle and its ends in our DFT code, with the learned potential PET-MAD choosing the steps (173 atoms): 2,717 s on 16 vCPUs (AMD EPYC).", "r²SCAN+rVV10 single point on a slab in our DFT code, with a search for lower electronic states (152 atoms): 927 s on 16 vCPUs (Intel Xeon).", "optB88-vdW single point on a slab in our DFT code, with a search for lower electronic states (152 atoms): 162 s on 16 vCPUs (Intel Xeon).", "RPBE single point on a slab in our DFT code, with a search for lower electronic states (152 atoms): 58 s on 16 vCPUs (AMD EPYC).", "r²SCAN+rVV10 single point on a slab in our DFT code, with a search for lower electronic states (173 atoms): 307 s on 32 vCPUs (AMD EPYC).", "optB88-vdW single point on a slab in our DFT code, with a search for lower electronic states (173 atoms): 356 s on 32 vCPUs (AMD EPYC).", "RPBE single point on a slab in our DFT code, with a search for lower electronic states (173 atoms): 266 s on 32 vCPUs (AMD EPYC).", "rev-vdW-DF2 force constants of an adsorbate by finite differences in our DFT code, 4 runs (173 atoms): 1,008 to 3,553 s each on 16 vCPUs (AMD EPYC, Intel Xeon)."]}